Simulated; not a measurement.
{"series": "Capture at the levels of Cd_Si in 4H-SiC", "what_changes": "the charge", "about": "These values are gathered from the members' own records, and the series may have further members that aren't given here. A pair of members is compared in the methods that have both. The methods disagree on it if two put it in opposite orders, each by more than any stated margin, and it's otherwise too close to tell if one is within that margin. Signs are counted likewise. A percentage is null where the mean size is within the margin. Agreement between methods doesn't show that they're right.", "quantities": [{"quantity": "the level above the valence band, in eV", "methods_and_checks": ["DFT, in supercells of 120 to 224 sites, with the screened hybrid HSE06, r²SCAN with 1/ε∞ of exact exchange (DD-r²SCAN), the middle-range hybrid HISS and plain r²SCAN. Each has its own band edges and its own curves, along the line between the two charges' minima. A small v is a vacancy. HSE06's levels passed their lab check, missing 55 measured ones, mostly in Si, Ge and GaN, by 0.13 eV on average (10% of the gap), while HISS's and r²SCAN's failed it. HSE06's differences within a host missed by 0.14 eV, nearly their own mean size, its only three in oxides were about 0.4 eV too shallow, and no gate oxide or silicon nitride was checked."], "members": [{"member": "(+1/0)", "note": "It lies on the hexagonal site of Si.", "HSE06": 0.47, "DD-r²SCAN": 0.64, "HISS": 0.73, "r²SCAN": 0.2}, {"member": "(0/-1)", "note": "It lies on the hexagonal site of Si. Its own record has further notes.", "HSE06": 0.93, "DD-r²SCAN": 1.09, "HISS": 1.14, "r²SCAN": 0.67}, {"member": "(-1/-2)", "note": "It lies on the hexagonal site of Si.", "HSE06": 1.4, "DD-r²SCAN": 1.58, "HISS": 1.67, "r²SCAN": 1.15}], "agreement": {"margin": 0.03, "all methods": {"on_each_member's_sign": {"agree": 3, "disagree": 0}, "on_each_pair's_order": {"agree": 3, "disagree": 0}}, "DD-r²SCAN against HSE06": {"on_each_member's_sign": {"agree": 3, "disagree": 0}, "on_each_pair's_order": {"agree": 3, "disagree": 0}, "mean_difference": 0.17, "mean_absolute_difference_as_percent_of_the_mean_size": 18.2, "mean_absolute_difference_in_changes_between_members_as_percent_of_their_mean_size": 2.2}, "HISS against HSE06": {"on_each_member's_sign": {"agree": 3, "disagree": 0}, "on_each_pair's_order": {"agree": 3, "disagree": 0}, "mean_difference": 0.247, "mean_absolute_difference_as_percent_of_the_mean_size": 26.4, "mean_absolute_difference_in_changes_between_members_as_percent_of_their_mean_size": 6.5}, "r²SCAN against HSE06": {"on_each_member's_sign": {"agree": 3, "disagree": 0}, "on_each_pair's_order": {"agree": 3, "disagree": 0}, "mean_difference": -0.26, "mean_absolute_difference_as_percent_of_the_mean_size": 27.9, "mean_absolute_difference_in_changes_between_members_as_percent_of_their_mean_size": 2.2}}}, {"quantity": "the mean of the two charges' relaxation energies, in eV", "methods_and_checks": ["DFT, in supercells of 120 to 224 sites, with the screened hybrid HSE06, r²SCAN with 1/ε∞ of exact exchange (DD-r²SCAN), the middle-range hybrid HISS and plain r²SCAN. Each has its own band edges and its own curves, along the line between the two charges' minima. A small v is a vacancy. These missed their lab check: 20 in HSE06, mostly in GaN, were too large by 0.17 eV on average (53% of their mean), as an offset and not a factor, though changes within a host were good to 28%."], "members": [{"member": "(+1/0)", "note": "It lies on the hexagonal site of Si.", "HSE06": 0.28, "DD-r²SCAN": 0.29, "HISS": 0.32, "r²SCAN": 0.23}, {"member": "(0/-1)", "note": "It lies on the hexagonal site of Si. Its own record has further notes.", "HSE06": 0.3, "DD-r²SCAN": 0.32, "HISS": 0.37}, {"member": "(-1/-2)", "note": "It lies on the hexagonal site of Si.", "HSE06": 0.31, "DD-r²SCAN": 0.33, "HISS": 0.39, "r²SCAN": 0.25}]}, {"quantity": "the classical barrier to capturing an electron, in eV, where the level is in the gap and the curves give one under 2.5", "methods_and_checks": ["DFT, in supercells of 120 to 224 sites, with the screened hybrid HSE06, r²SCAN with 1/ε∞ of exact exchange (DD-r²SCAN), the middle-range hybrid HISS and plain r²SCAN. Each has its own band edges and its own curves, along the line between the two charges' minima. A small v is a vacancy. These missed their lab check: half of 16 in HSE06 were 0.12 to 2.3 eV where the measured activation energy is under 0.09, so a high one doesn't show that the real capture is slow."], "members": [{"member": "(+1/0)", "note": "It lies on the hexagonal site of Si. HSE06's is over 2.5."}, {"member": "(0/-1)", "note": "It lies on the hexagonal site of Si. Its own record has further notes. HSE06's is over 2.5. HISS's rests on an extended curve."}, {"member": "(-1/-2)", "note": "It lies on the hexagonal site of Si."}]}, {"quantity": "the classical barrier to capturing a hole, in eV, where the level is in the gap and the curves give one under 2.5", "methods_and_checks": ["DFT, in supercells of 120 to 224 sites, with the screened hybrid HSE06, r²SCAN with 1/ε∞ of exact exchange (DD-r²SCAN), the middle-range hybrid HISS and plain r²SCAN. Each has its own band edges and its own curves, along the line between the two charges' minima. A small v is a vacancy. These missed their lab check: half of 16 in HSE06 were 0.12 to 2.3 eV where the measured activation energy is under 0.09, so a high one doesn't show that the real capture is slow."], "members": [{"member": "(+1/0)", "note": "It lies on the hexagonal site of Si.", "HSE06": 0.05, "r²SCAN": 0.0}, {"member": "(0/-1)", "note": "It lies on the hexagonal site of Si. Its own record has further notes. HSE06's, DD-r²SCAN's, HISS's and r²SCAN's rest on an extended curve."}, {"member": "(-1/-2)", "note": "It lies on the hexagonal site of Si. HSE06's, DD-r²SCAN's, HISS's and r²SCAN's rest on an extended curve."}]}]}